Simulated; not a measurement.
{"formula": "SrSn3Se4", "space_group": "Pm", "property": "infrared spectrum", "method": {"name": "r²SCAN+rVV10, from the harmonic vibrations at Γ and the Born charges, with the response to a field in r²SCAN", "program": "dft", "known_error": "In our tests of r²SCAN on 200 measured infrared and Raman lines of 41 crystals, half of the frequencies were within 1.6% and nine in ten within 7%, soft ones worst, but no intensity was compared with a measurement."}, "notes": ["By symmetry, the optical modes are 14A′ + 7A″, seen in both Raman and infrared spectra.", "Only a few kinds of bond are examined in naming a mode's motion, so it may also stretch others.", "The lines are at their harmonic, transverse frequencies. Stability away from Γ wasn't calculated. Intensities are areas, averaged over directions and for a mole of the formula as it's written. A relative one has the largest as 100. Brackets give the direction of the field that is absorbed. Only the main shares of the kinetic energy are given.", "The values leave out spin–orbit coupling."], "caution": "The crystal's structure or ground state is in some doubt; see the notes after the results.", "structure": {"cell": {"a": 4.446, "b": 4.222, "c": 11.818, "beta": 91.96}, "sites": [["Sr", "1a", 0, 0, 0], ["Sn", "1a", 0.2247, 0, 0.5064], ["Sn", "1b", 0.5238, 0.5, 0.7308], ["Sn", "1b", 0.7349, 0.5, 0.2398], ["Se", "1a", 0.3324, 0, 0.2499], ["Se", "1a", 0.9318, 0, 0.7358], ["Se", "1b", 0.4928, 0.5, 0.9598], ["Se", "1b", 0.8277, 0.5, 0.4642]], "relaxed_in": "r²SCAN+rVV10", "starting_structure": "a calculated one from the Open Quantum Materials Database"}, "values": {"infrared_active_lines": 21, "strongest_line_cm-1": 108, "its_intensity_km_per_mol": 763, "total_intensity_km_per_mol": 2998, "highest_polar_longitudinal_frequency_cm-1": 205, "lines": [{"frequency_cm-1": 30, "symmetry": "A″ (∥ b)", "relative_intensity": 0, "raman_active": true, "kinetic_energy": "Sn 46%, Se 41%"}, {"frequency_cm-1": 34, "symmetry": "A′ (⊥ b)", "relative_intensity": 2, "raman_active": true, "kinetic_energy": "Se 44%, Sn 35%, Sr 21%"}, {"frequency_cm-1": 47, "symmetry": "A′ (⊥ b)", "relative_intensity": 15, "raman_active": true, "kinetic_energy": "Sn 63%, Se 28%"}, {"frequency_cm-1": 49, "symmetry": "A″ (∥ b)", "relative_intensity": 1, "raman_active": true, "kinetic_energy": "Sn 70%, Se 24%"}, {"frequency_cm-1": 54, "symmetry": "A″ (∥ b)", "relative_intensity": 0, "raman_active": true, "kinetic_energy": "Sn 41%, Se 32%, Sr 27%"}, {"frequency_cm-1": 57, "symmetry": "A′ (⊥ b)", "relative_intensity": 11, "raman_active": true, "kinetic_energy": "Sn 58%, Se 26%, Sr 15%"}, {"frequency_cm-1": 63, "symmetry": "A′ (⊥ b)", "relative_intensity": 2, "raman_active": true, "kinetic_energy": "Sn 60%, Se 36%"}, {"frequency_cm-1": 77, "symmetry": "A′ (⊥ b)", "relative_intensity": 2, "raman_active": true, "kinetic_energy": "Sn 59%, Se 34%"}, {"frequency_cm-1": 102, "symmetry": "A′ (⊥ b)", "relative_intensity": 17, "raman_active": true, "kinetic_energy": "Se 58%, Sn 30%", "motion": "stretches Sn–Se"}, {"frequency_cm-1": 108, "symmetry": "A″ (∥ b)", "relative_intensity": 100, "raman_active": true, "kinetic_energy": "Se 66%, Sn 34%", "motion": "stretches Sn–Se"}, {"frequency_cm-1": 114, "symmetry": "A′ (⊥ b)", "relative_intensity": 29, "raman_active": true, "kinetic_energy": "Sr 57%, Se 26%, Sn 17%"}, {"frequency_cm-1": 117, "symmetry": "A″ (∥ b)", "relative_intensity": 49, "raman_active": true, "kinetic_energy": "Se 60%, Sn 40%", "motion": "stretches Sn–Se"}, {"frequency_cm-1": 132, "symmetry": "A″ (∥ b)", "relative_intensity": 0, "raman_active": true, "kinetic_energy": "Se 78%, Sn 22%", "motion": "stretches Sn–Se"}, {"frequency_cm-1": 133, "symmetry": "A′ (⊥ b)", "relative_intensity": 18, "raman_active": true, "kinetic_energy": "Se 89%", "motion": "stretches Sn–Se"}, {"frequency_cm-1": 140, "symmetry": "A′ (⊥ b)", "relative_intensity": 47, "raman_active": true, "kinetic_energy": "Se 64%, Sn 35%", "motion": "stretches Sn–Se"}, {"frequency_cm-1": 144, "symmetry": "A′ (⊥ b)", "relative_intensity": 33, "raman_active": true, "kinetic_energy": "Se 64%, Sn 35%", "motion": "stretches Sn–Se"}, {"frequency_cm-1": 150, "symmetry": "A″ (∥ b)", "relative_intensity": 11, "raman_active": true, "kinetic_energy": "Se 57%, Sr 43%"}, {"frequency_cm-1": 153, "symmetry": "A′ (⊥ b)", "relative_intensity": 7, "raman_active": true, "kinetic_energy": "Se 64%, Sn 30%", "motion": "stretches Sn–Se"}, {"frequency_cm-1": 156, "symmetry": "A′ (⊥ b)", "relative_intensity": 12, "raman_active": true, "kinetic_energy": "Se 56%, Sr 34%"}, {"frequency_cm-1": 165, "symmetry": "A′ (⊥ b)", "relative_intensity": 30, "raman_active": true, "kinetic_energy": "Se 62%, Sn 37%", "motion": "stretches Sn–Se"}, {"frequency_cm-1": 199, "symmetry": "A′ (⊥ b)", "relative_intensity": 4, "raman_active": true, "kinetic_energy": "Se 65%, Sn 33%", "motion": "stretches Sn–Se"}]}, "ground_state": {"method": "r²SCAN+rVV10", "program": "dft", "energy_above_hull_meV_per_atom": 31, "magnetic_order": "none"}, "notes_on_the_results": {"notes": ["The Born charges, as means over directions and each element's atoms, are 2.86 for Sr, 3.49 for Sn and −3.33 for Se. A line's dipole needn't follow from the mean Born charges, since their principal values run from 2.44 to 3.58 for Sr, from 2.19 to 4.36 for Sn and from −4.64 to −2.05 for Se.", "The remaining notes are on the crystal's structure and ground state.", "At its size, the gap in r²SCAN+rVV10 is typically 20 to 40% too narrow, by our tests, and can be under half the real one."]}, "run_times": {"this_property": ["r²SCAN+rVV10 finite-difference Γ-point phonons with their ground state (8 atoms, 196 k-points): 2.2 min on 16 vCPUs (AMD EPYC).", "r²SCAN DFPT permittivity and Born charges with their ground state (8 atoms, 196 k-points, 1,050-point k-mesh for the density and further k-points of its own for the field's response): 1.7 min on 16 vCPUs (AMD EPYC).", "Together these used 63 vCPU-minutes."]}}